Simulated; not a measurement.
{"case": "Bi in place of Si at the interface of TiSi(111) on Si(001)", "method": "The results below are calculated by density functional theory, and not measured. Each follows the name of its functional. The learned potential PET-MAD relaxed 294 starting structures. From its lowest and displacements of the best, r²SCAN in our DFT code (PAW, 500 eV, Gaussian smearing of 0.1 eV) relaxed 30 to 0.02 eV/Å on a shifted 3×2 k-mesh, and gave the listed sites' values on 6×4. The slab has a dipole correction. Its two ends are held, at the distance that PET-MAD's relaxation or else the clean cell gave, unless r²SCAN's stress across it was over 0.3 GPa and so reset that. HSE06, also in our DFT code, ran on the whole cell at r²SCAN's structures. Its value is its difference from r²SCAN on 3×2, added to r²SCAN's. Taking that on 2×1 instead moves the energies and shifts that are given by up to 0.05 eV. For 4 of HSE06's sites our DFT code warned that a state with a gap or unpaired electrons might lie lower, which wasn't pursued. Band edges are the bulk crystal's in the same functional, placed in the cell by the potential at its atoms. For the lower density, only each region's lowest site, and any undistorted rival of a distorted one, were relaxed again by r²SCAN in a wider cell, with spin where they had it and values on 2×3. The meshes leave a change of under about 0.03 eV between the densities unresolved. A site has spin only where a moment is given. Nothing has spin–orbit coupling.", "check_against_measurements": "This method failed its check against measurements: r²SCAN missed 14 segregation and partition energies at silicides and germanides by 0.46 eV (root mean square), against 0.28 eV for guessing zero, though nearly all of those rest on one study each and about half weren't at equilibrium. Its shifts at the lowest site missed 22 measured changes in the effective barrier, mostly at unknown densities of dopant, by 0.26 eV, against 0.29 eV for guessing no change, and had the right sign for only 11 of the 15 that were 0.1 eV or more. No measurement tested the segregation energy from the semiconductor's interior, which site is lowest, the barriers themselves, or any value in HSE06 or at the lower density.", "numerical_checks": "In 24 cases at contacts, r²SCAN single points in VASP came within 0.08 eV of our DFT code's for one segregation energy each and any shift, and a finer k-mesh moved those by up to 0.04 eV. A longer search found no lower site for that energy but for a form of Se in Si that only a dense sheet can take. A slab thinner by a fifth moved four dopants' energies at one contact by up to 0.07 eV from the semiconductor's interior and 0.13 eV from the metal's.", "limits": "This is one ordered interface at 0 K, with one dopant atom in each cell. It has no steps, dislocations, vacancies, clusters or second phases, which can dominate a real sample, and nothing tests whether so much of the dopant would dissolve.", "interface": "Calculated figures here are r²SCAN's, unless another method is named. TiSi (FeB type, space group Pnma, with a = 6.51, b = 3.63 and c = 4.99 Å before straining) is laid with its (111) face on Si(001), and its [1 0 −1] direction along the semiconductor's [1 0 0]. The semiconductor has r²SCAN's own lattice, and the contact is strained to fit it, by −0.3% along that direction and +1.3% across it, with a shear strain of 2.8%. This orientation was picked because it fits a small cell, and needn't be the one in which a real film grows. The Si ends in a plane of 6 Si, with 1 bond between those atoms. The next plane has 3 Si, and the one over it 4 Ti and 2 Si. The bonds from the semiconductor to the contact, up to 1.2 times the sum of the covalent radii, are 14 Si–Ti of 2.57 to 3.15 Å and 7 Si–Si of 2.34 to 2.54 Å. The slab has 29 Å of the semiconductor under 16 Å of the contact. The contact's far face is held on the strained crystal's sites, and is bare. Hydrogen closes every bond of the semiconductor's far face. The learned potential PET-MAD searched over where each crystal ends and how the two lie, with single atoms of Ti and Si added or removed, and r²SCAN relaxed 10 of its lowest structures. The lowest of those was taken. Short anneals with that potential then found no lower arrangement of the same atoms. The search may have missed a lower structure, and kept only abrupt ones, so any mixing or further reaction of the two crystals is left out. The structure wasn't compared with a measured one.", "definitions": "The segregation energy is that of the cell with Bi on the lowest site found at the interface, less that with it on the lowest found in one side's interior, both in place of Si. It is negative where the dopant prefers the interface, which reaches from about 3.9 Å under the boundary to 3.5 Å over it. The boundary is the height at which Si, below, meets TiSi. The energies in sites count from that lowest site at the interface. Every cell is neutral and has one dopant, so in an interior too the dopants form a sheet. Its carriers can pass to the other side, 1 to 2 nm away, so that reference isn't a bulk crystal's at a set Fermi level. The shift is the doped cell's barrier for electrons less the clean cell's, from the electrostatic potential at the deep atoms of each side, so that it includes any band bending in the first 1 to 2 nm. The barrier for holes changes by as much the other way. A barrier lies between the Fermi level and a band edge of bulk Si, and is negative where the Fermi level is in that band. Bi was also tried in place of Ti or as an interstitial, with DFT only where the potential put that near the lowest. Sites that replace different atoms are compared at the chemical potentials that the crystals Si and TiSi set.", "warnings": ["Some of these results are doubtful; see the notes after them."], "dopant_density_in_1e14_per_cm2": 1.12, "segregation_energy_eV": {"from the interior of Si": {"r2SCAN": null, "HSE06": null}, "from the interior of TiSi": {"r2SCAN": -2.74, "HSE06": -2.75}}, "electron_barrier_shift_eV": {"r2SCAN": null, "HSE06": null}, "lowest_site_at_the_interface": {"relaxed_in": "r2SCAN", "place": "the first atomic layer of Si", "sort": "in place of Si", "height_over_the_boundary_A": -0.6, "neighbours": "3 Si at 2.70 to 2.90 Å and 2 Ti at 3.00 to 3.17 Å", "replaces_atom": 132, "an_atom_beside_it_bonds_to_one_beside_its_copy_in_the_next_cell": true, "largest_move_of_another_atom_A": 1.0}, "partition_energy_eV": {"inside TiSi less inside Si": {"r2SCAN": 1.46, "HSE06": 1.44}}, "barriers_eV": {"r2SCAN": {"clean": {"for electrons": 0.38, "for holes": 0.4}}, "HSE06": {"clean": {"for electrons": 0.52, "for holes": 0.63}}}, "at_a_lower_density_in_r2SCAN": {"dopant_density_in_1e14_per_cm2": 0.56, "segregation_energy_eV": {"from the interior of Si": -0.96, "from the interior of TiSi": -2.47}, "electron_barrier_shift_eV": -0.05, "neighbours_at_the_interface": "4 Si at 2.65 to 2.98 Å and 1 Ti at 3.28 Å"}, "sites": [{"relaxed_in": "r2SCAN", "place": "the interior of Si", "sort": "in place of Si", "height_over_the_boundary_A": -14.1, "neighbours": "4 Si at 2.63 to 2.64 Å", "replaces_atom": 64, "counts_as_the_interface": false, "energy_eV": {"r2SCAN": 1.28, "HSE06": 1.3}, "raises_the_upper_ends_levels_against_the_lowers_by_eV": {"r2SCAN": 0.44}}, {"relaxed_in": "r2SCAN", "place": "the seventh atomic layer of Si", "sort": "in place of Si", "height_over_the_boundary_A": -8.6, "neighbours": "4 Si at 2.63 to 2.65 Å", "replaces_atom": 76, "counts_as_the_interface": false, "energy_eV": {"r2SCAN": 1.13}, "raises_the_upper_ends_levels_against_the_lowers_by_eV": {"r2SCAN": 0.41}}, {"relaxed_in": "r2SCAN", "place": "the third atomic layer of Si", "sort": "in place of Si", "height_over_the_boundary_A": -3.0, "neighbours": "3 Si at 2.63 to 2.67 Å", "replaces_atom": 118, "largest_move_of_another_atom_A": 1.3, "counts_as_the_interface": true, "energy_eV": {"r2SCAN": 0.51, "HSE06": 0.4}, "electron_barrier_shift_eV": {"r2SCAN": -0.07, "HSE06": -0.06}}, {"relaxed_in": "r2SCAN", "place": "the second atomic layer of Si", "sort": "in place of Si", "height_over_the_boundary_A": -1.7, "neighbours": "4 Si at 2.65 to 2.99 Å and 1 Ti at 3.32 Å", "replaces_atom": 113, "counts_as_the_interface": true, "energy_eV": {"r2SCAN": 0.26}, "electron_barrier_shift_eV": {"r2SCAN": -0.07}}, {"relaxed_in": "r2SCAN", "place": "the first atomic layer of Si", "sort": "in place of Si", "height_over_the_boundary_A": -0.7, "neighbours": "3 Si at 2.65 to 2.89 Å and 2 Ti at 2.78 to 3.20 Å", "replaces_atom": 132, "counts_as_the_interface": true, "energy_eV": {"r2SCAN": 0.3}, "electron_barrier_shift_eV": {"r2SCAN": -0.11}}, {"relaxed_in": "r2SCAN", "place": "the first atomic layer of Si", "sort": "in place of Si", "height_over_the_boundary_A": -0.6, "neighbours": "3 Si at 2.70 to 2.90 Å and 2 Ti at 3.00 to 3.17 Å", "replaces_atom": 132, "an_atom_beside_it_bonds_to_one_beside_its_copy_in_the_next_cell": true, "largest_move_of_another_atom_A": 1.0, "counts_as_the_interface": true, "energy_eV": {"r2SCAN": 0.0, "HSE06": 0.0}, "electron_barrier_shift_eV": {"r2SCAN": null, "HSE06": null}}, {"relaxed_in": "r2SCAN", "place": "the first atomic layer of Si", "sort": "in place of Si", "height_over_the_boundary_A": -0.3, "neighbours": "3 Si at 2.66 to 2.79 Å and 3 Ti at 2.88 to 3.30 Å", "replaces_atom": 120, "counts_as_the_interface": true, "energy_eV": {"r2SCAN": 0.31}, "electron_barrier_shift_eV": {"r2SCAN": -0.12}}, {"relaxed_in": "r2SCAN", "place": "the interior of TiSi", "sort": "in place of Si", "height_over_the_boundary_A": 8.4, "neighbours": "7 Ti at 2.65 to 2.99 Å and 2 Si at 2.67 to 2.68 Å", "replaces_atom": 181, "counts_as_the_interface": false, "energy_eV": {"r2SCAN": 2.76}}, {"relaxed_in": "r2SCAN", "place": "the interior of TiSi", "sort": "in place of Si", "height_over_the_boundary_A": 10.1, "neighbours": "7 Ti at 2.62 to 2.90 Å and 2 Si at 2.63 to 2.68 Å", "replaces_atom": 192, "counts_as_the_interface": false, "energy_eV": {"r2SCAN": 2.74, "HSE06": 2.75}}], "change_in_an_electrons_potential_energy": {"about": "In r²SCAN, with the dopant on that lowest site: the median over the other atoms in slices of 4 Å, against the deep atoms of Si.", "height_over_the_boundary_A": [-29, -26, -22, -18, -14, -10, -6, -2, 2, 6, 10, 14, 16], "eV": [0.0, 0.0, 0.0, 0.0, 0.0, -0.01, -0.02, -0.05, -0.02, -0.03, -0.03, -0.03, -0.03]}, "why_null": ["For r²SCAN's segregation energy from Si, HSE06's segregation energy from Si, r²SCAN's shift, HSE06's shift and a shift in sites: a site's form may exist only in a dense sheet, and no wider cell bore it out."], "structures": {"about": "Cartesian positions in Å, both relaxed in r²SCAN. The doped one has the lowest site at the interface, and began from PET-MAD's relaxed structure. Atoms count from 1.", "cell": [[-7.6993, 0.0, 0.0], [-3.8496, -11.5489, 0.0], [0.0, 0.0, 59.9851]], "boundary_z": 36.85, "held_atoms": [1, 2, 9, 10, 17, 18, 25, 26, 33, 34, 41, 42, 49, 50, 51, 52, 53, 54, 55, 56, 57, 58, 59, 60, 201, 202, 203, 204, 205, 206, 208, 209, 235, 236, 237, 238, 239, 240, 242, 243], "clean": ["Si -3.858 -9.931 7.873", "Si -5.783 -1.884 9.159", "Si -9.633 -11.512 10.518", "Si -3.859 -3.852 11.878", "Si -3.859 -1.927 13.238", "Si -1.934 -5.774 14.599", "Si -1.934 -3.849 15.960", "Si -7.708 -7.699 17.322", "Si -3.858 -6.081 7.873", "Si -9.633 -9.583 9.159", "Si -9.633 -7.663 10.518", "Si -3.859 -0.001 11.878", "Si -7.708 -9.625 13.238", "Si -1.934 -1.924 14.599", "Si -5.784 -11.548 15.958", "Si -7.708 -3.849 17.321", "Si -7.708 -9.932 7.874", "Si -1.934 -1.884 9.160", "Si -5.783 -11.512 10.518", "Si -7.708 -3.851 11.878", "Si -7.708 -1.927 13.238", "Si -5.784 -5.774 14.599", "Si -5.784 -3.849 15.959", "Si -3.859 -7.699 17.322", "Si -7.708 -6.081 7.873", "Si -5.783 -9.584 9.159", "Si -5.783 -7.663 10.518", "Si -0.009 -0.001 11.878", "Si -3.859 -9.625 13.238", "Si -5.783 -1.924 14.598", "Si -9.633 -11.548 15.958", "Si -3.859 -3.849 17.321", "Si -7.708 -2.232 7.874", "Si -5.783 -5.734 9.159", "Si -5.783 -3.814 10.518", "Si -3.859 -7.701 11.877", "Si -3.859 -5.776 13.238", "Si -9.633 -9.622 14.599", "Si -9.633 -7.698 15.961", "Si -7.709 -11.548 17.319", "Si -3.858 -2.232 7.874", "Si -1.933 -5.734 9.159", "Si -1.934 -3.813 10.518", "Si -7.708 -7.701 11.877", "Si -7.708 -5.776 13.238", "Si -5.784 -9.622 14.599", "Si -5.784 -7.698 15.960", "Si -3.859 -11.548 17.318", "H -3.858 -11.405 7.670", "H -3.859 -9.365 6.500", "H -3.858 -5.515 6.500", "H -3.858 -7.554 7.671", "H -7.708 -9.365 6.501", "H -7.708 -11.405 7.671", "H -7.708 -7.554 7.670", "H -7.708 -5.514 6.500", "H -7.708 -3.705 7.672", "H -7.708 -1.666 6.501", "H -3.858 -1.666 6.501", "H -3.858 -3.705 7.672", "Si -7.708 -5.774 18.683", "Si -5.784 -9.627 20.043", "Si -5.783 -7.702 21.402", "Si -0.009 -0.003 22.768", "Si -3.858 -9.627 24.128", "Si -5.785 -1.927 25.503", "Si -5.781 -0.001 26.867", "Si -3.852 -3.879 28.206", "Si -7.708 -1.923 18.679", "Si -5.783 -5.774 20.045", "Si -5.784 -3.845 21.402", "Si -3.859 -7.702 22.764", "Si -3.860 -5.769 24.112", "Si -9.632 -9.630 25.491", "Si -9.638 -7.693 26.830", "Si -7.702 -11.546 28.231", "Si -3.859 -5.773 18.683", "Si -9.634 -9.626 20.043", "Si -9.633 -7.701 21.402", "Si -3.860 -0.003 22.767", "Si -7.709 -9.627 24.127", "Si -1.935 -1.923 25.498", "Si -5.781 -11.544 26.862", "Si -7.721 -3.861 28.213", "Si -3.859 -1.923 18.679", "Si -1.934 -5.773 20.044", "Si -1.934 -3.844 21.401", "Si -7.708 -7.703 22.762", "Si -7.708 -5.773 24.112", "Si -5.784 -9.626 25.488", "Si -5.784 -7.685 26.825", "Si -3.857 -11.543 28.232", "Si -7.709 -9.625 18.682", "Si -1.934 -1.922 20.039", "Si -1.934 -0.002 21.406", "Si -7.709 -3.843 22.763", "Si -7.708 -1.925 24.136", "Si -5.784 -5.766 25.470", "Si -5.787 -3.861 26.856", "Si -3.865 -7.692 28.187", "Si -3.859 -9.625 18.681", "Si -5.784 -1.923 20.040", "Si -5.785 -0.001 21.405", "Si -3.859 -3.842 22.761", "Si -3.861 -1.923 24.135", "Si -1.934 -5.775 25.467", "Si -1.935 -3.863 26.839", "Si -7.708 -7.675 28.177", "Si -3.834 -1.960 29.558", "Si -1.946 -5.809 30.969", "Si -1.917 -3.900 32.336", "Si -7.688 -7.703 33.789", "Si -7.536 -5.810 35.227", "Si -4.627 -9.305 37.504", "Si -7.704 -9.576 29.544", "Si -1.930 -1.958 30.955", "Si -5.820 -11.521 32.233", "Si -7.665 -3.937 33.686", "Si -7.725 -1.875 34.763", "Si -5.546 -5.709 36.749", "Si -7.713 -1.939 29.573", "Si -5.799 -5.791 30.933", "Si -5.770 -3.879 32.291", "Si -3.909 -7.658 33.743", "Si -3.757 -5.735 35.166", "Si -9.731 -9.607 36.410", "Si -3.865 -9.591 29.568", "Si -5.763 -1.968 30.894", "Si -9.607 -11.525 32.125", "Si -3.862 -3.886 33.678", "Si -3.902 -1.893 34.922", "Si -1.785 -5.181 36.422", "Si -3.862 -5.800 29.585", "Si -9.621 -9.547 30.902", "Si -9.637 -7.700 32.403", "Si -7.779 -11.535 33.571", "Si -7.758 -9.695 35.081", "Si -1.911 -1.661 36.153", "Si -7.728 -5.784 29.582", "Si -5.798 -9.578 30.922", "Si -5.808 -7.680 32.344", "Si -11.512 -11.526 33.430", "Si -3.900 -9.708 34.920", "Si -5.879 -1.820 36.225", "Si -10.914 -11.506 37.156", "Ti -4.500 -7.218 38.788", "Ti -10.299 -9.972 39.094", "Ti -1.637 -0.213 38.438", "Ti -7.243 -9.142 38.001", "Si -5.168 -9.632 39.776", "Si -9.566 -7.716 37.968", "Si -8.085 -11.374 38.860", "Ti -6.217 -5.627 41.394", "Ti -4.461 -8.285 41.789", "Ti -7.342 -10.124 41.067", "Ti -9.154 -7.418 40.612", "Si -3.677 -6.067 40.881", "Si -6.653 -7.752 40.055", "Si -9.891 -9.631 41.631", "Ti -6.252 -1.584 38.875", "Ti -4.589 -4.208 39.148", "Ti -7.573 -6.041 38.372", "Ti -1.547 -3.304 38.162", "Si -7.106 -3.908 39.760", "Si -3.768 -2.017 38.203", "Si -6.699 -3.687 37.422", "Si -2.442 -5.573 38.844", "Ti -4.274 -11.388 41.417", "Ti -6.360 -2.520 41.804", "Ti -1.608 -4.359 41.050", "Ti -3.332 -1.653 40.736", "Si -5.553 -0.270 40.892", "Si -0.796 -1.966 40.119", "Si -4.127 -3.877 41.646", "Si -5.817 -10.706 36.060", "Si -7.009 -7.982 42.409", "Ti -8.041 -3.951 44.092", "Ti -6.277 -6.632 44.466", "Ti -9.178 -8.443 43.778", "Ti -3.259 -5.760 43.397", "Si -8.807 -6.306 45.092", "Si -5.502 -4.405 43.543", "Si -8.435 -6.089 42.733", "Si -4.030 -7.981 44.320", "Ti -2.165 -2.271 46.767", "Ti -8.088 -4.965 47.145", "Ti -3.293 -6.780 46.456", "Ti -5.072 -4.099 46.066", "Si -2.927 -4.641 47.770", "Si -7.316 -2.735 46.230", "Si -2.535 -4.412 45.436", "Si -5.842 -6.319 47.005", "Ti -3.985 -0.604 49.421", "Ti -2.210 -3.310 49.804", "Ti -5.107 -5.107 49.157", "Ti -6.876 -2.434 48.763", "Si -4.719 -2.963 50.497", "Si -1.430 -1.076 48.913", "Si -4.356 -2.752 48.125", "Si -7.660 -4.658 49.681", "Ti -9.635 -10.484 52.133", "Ti -4.007 -1.614 52.528", "Ti -6.910 -3.435 51.829", "Ti -0.989 -0.756 51.433", "Si -6.541 -1.296 53.156", "Si -7.087 -10.945 51.591", "Si -6.147 -1.068 50.814", "Si -1.759 -2.974 52.371", "Si -4.125 -10.956 53.485", "Si -1.207 -2.220 42.437", "Ti -6.129 -9.712 44.083", "Ti -0.489 -0.851 44.480", "Ti -3.399 -2.672 43.774", "Ti -9.024 -11.529 43.401", "Si -3.029 -0.530 45.101", "Si -3.569 -10.170 43.543", "Si -2.627 -0.305 42.766", "Si -5.946 -2.209 44.328", "Ti -7.948 -8.043 46.763", "Ti -6.158 -10.738 47.150", "Ti -5.216 -1.004 46.460", "Ti -10.848 -9.870 46.065", "Si -8.703 -10.412 47.772", "Si -5.394 -8.511 46.228", "Si -8.310 -10.184 45.439", "Si -7.762 -0.543 47.011", "Ti -9.760 -6.379 49.422", "Ti -7.983 -9.082 49.804", "Ti -10.882 -10.882 49.160", "Ti -4.953 -8.207 48.763", "Si -10.494 -8.737 50.497", "Si -7.205 -6.851 48.911", "Si -10.134 -8.525 48.124", "Si -5.734 -10.431 49.683", "Ti -3.860 -4.710 52.133", "Ti -9.781 -7.388 52.528", "Ti -4.986 -9.209 51.829", "Ti -6.764 -6.531 51.433", "Si -4.616 -7.071 53.156", "Si -9.012 -5.170 51.591", "Si -4.222 -6.841 50.812", "Si -7.533 -8.748 52.371", "Si -6.050 -5.181 53.485"], "doped": ["Si -3.858 -9.931 7.603", "Si -5.783 -1.884 8.889", "Si -9.654 -11.513 10.248", "Si -3.884 -3.855 11.610", "Si -3.900 -1.930 12.970", "Si -1.981 -5.780 14.333", "Si -1.998 -3.856 15.694", "Si -7.777 -7.709 17.057", "Si -3.858 -6.081 7.603", "Si -9.633 -9.583 8.889", "Si -9.653 -7.663 10.248", "Si -3.884 -0.005 11.609", "Si -7.750 -9.630 12.970", "Si -1.981 -1.930 14.332", "Si -5.847 -11.555 15.693", "Si -7.777 -3.858 17.055", "Si -7.708 -9.932 7.604", "Si -1.934 -1.884 8.890", "Si -5.804 -11.513 10.249", "Si -7.734 -3.855 11.610", "Si -7.750 -1.931 12.970", "Si -5.831 -5.780 14.333", "Si -5.847 -3.855 15.693", "Si -3.928 -7.709 17.057", "Si -7.708 -6.081 7.603", "Si -5.783 -9.583 8.889", "Si -5.804 -7.664 10.249", "Si -0.035 -0.005 11.609", "Si -3.900 -9.630 12.970", "Si -5.830 -1.930 14.332", "Si -9.697 -11.555 15.693", "Si -3.928 -3.858 17.056", "Si -7.708 -2.232 7.604", "Si -5.783 -5.734 8.889", "Si -5.804 -3.814 10.249", "Si -3.884 -7.704 11.609", "Si -3.900 -5.780 12.971", "Si -9.680 -9.629 14.332", "Si -9.697 -7.706 15.695", "Si -7.777 -11.557 17.055", "Si -3.858 -2.232 7.604", "Si -1.933 -5.733 8.889", "Si -1.954 -3.814 10.249", "Si -7.734 -7.704 11.609", "Si -7.750 -5.780 12.971", "Si -5.831 -9.629 14.332", "Si -5.847 -7.706 15.694", "Si -3.927 -11.558 17.055", "H -3.858 -11.404 7.400", "H -3.859 -9.365 6.230", "H -3.858 -5.515 6.230", "H -3.858 -7.554 7.401", "H -7.708 -9.365 6.231", "H -7.708 -11.405 7.401", "H -7.708 -7.554 7.400", "H -7.708 -5.514 6.230", "H -7.708 -3.705 7.402", "H -7.708 -1.666 6.231", "H -3.858 -1.666 6.231", "H -3.858 -3.705 7.402", "Si -7.793 -5.784 18.416", "Si -5.874 -9.638 19.781", "Si -5.891 -7.713 21.140", "Si -0.121 -0.017 22.508", "Si -3.986 -9.636 23.862", "Si -5.918 -1.957 25.233", "Si -5.938 -0.031 26.584", "Si -4.002 -3.891 27.956", "Si -7.794 -1.934 18.417", "Si -5.875 -5.786 19.780", "Si -5.891 -3.861 21.141", "Si -3.971 -7.712 22.501", "Si -3.988 -5.787 23.862", "Si -9.769 -9.646 25.229", "Si -9.782 -7.715 26.583", "Si -7.868 -11.551 27.941", "Si -3.945 -5.784 18.417", "Si -9.724 -9.637 19.781", "Si -9.740 -7.710 21.139", "Si -3.973 -0.019 22.507", "Si -7.841 -9.641 23.863", "Si -2.071 -1.942 25.236", "Si -5.936 -11.551 26.583", "Si -7.875 -3.882 27.971", "Si -3.944 -1.934 18.417", "Si -2.024 -5.786 19.777", "Si -2.041 -3.862 21.138", "Si -7.821 -7.715 22.501", "Si -7.835 -5.790 23.860", "Si -5.918 -9.634 25.219", "Si -5.935 -7.711 26.581", "Si -4.018 -11.579 27.946", "Si -7.794 -9.635 18.419", "Si -2.024 -1.936 19.779", "Si -2.041 -0.015 21.145", "Si -7.822 -3.863 22.502", "Si -7.839 -1.944 23.872", "Si -5.917 -5.787 25.225", "Si -5.936 -3.878 26.608", "Si -4.015 -7.723 27.939", "Si -3.944 -9.635 18.418", "Si -5.875 -1.936 19.779", "Si -5.891 -0.014 21.143", "Si -3.970 -3.864 22.500", "Si -3.988 -1.946 23.869", "Si -2.065 -5.794 25.218", "Si -2.081 -3.879 26.588", "Si -7.863 -7.703 27.945", "Si -3.998 -1.942 29.275", "Si -2.132 -5.839 30.727", "Si -2.194 -3.922 32.079", "Si -7.860 -7.807 33.414", "Si -7.324 -5.815 34.509", "Si -4.612 -9.298 37.450", "Si -7.897 -9.618 29.303", "Si -2.133 -1.971 30.715", "Si -5.963 -11.561 32.038", "Si -7.884 -3.874 33.287", "Si -7.883 -1.934 34.617", "Si -5.203 -5.674 37.075", "Si -7.904 -1.950 29.321", "Si -5.960 -5.811 30.690", "Si -5.954 -3.812 31.960", "Si -4.203 -7.718 33.522", "Si -4.923 -5.765 34.735", "Si -9.830 -9.641 36.236", "Si -4.016 -9.650 29.292", "Si -5.929 -1.920 30.594", "Si -9.765 -11.549 31.948", "Si -4.141 -3.880 33.472", "Si -4.039 -1.917 34.793", "Bi -1.765 -5.491 36.115", "Si -4.031 -5.822 29.327", "Si -9.818 -9.585 30.690", "Si -9.888 -7.720 32.180", "Si -7.913 -11.569 33.397", "Si -7.864 -9.708 34.892", "Si -2.041 -1.626 36.064", "Si -7.895 -5.804 29.347", "Si -5.955 -9.681 30.620", "Si -5.989 -7.796 31.993", "Si -11.664 -11.563 33.285", "Si -4.037 -9.721 34.774", "Si -6.028 -1.921 36.075", "Si -10.891 -11.544 37.071", "Ti -4.351 -7.260 38.854", "Ti -10.245 -9.962 38.995", "Ti -1.592 -0.219 38.372", "Ti -7.187 -9.093 38.022", "Si -5.098 -9.664 39.747", "Si -9.466 -7.705 37.946", "Si -8.028 -11.360 38.804", "Ti -6.143 -5.619 41.394", "Ti -4.384 -8.292 41.768", "Ti -7.278 -10.125 41.052", "Ti -9.047 -7.419 40.630", "Si -3.580 -6.056 40.916", "Si -6.540 -7.766 40.082", "Si -9.830 -9.636 41.591", "Ti -6.183 -1.584 38.807", "Ti -4.455 -4.187 39.162", "Ti -7.435 -6.026 38.492", "Ti -1.467 -3.295 38.134", "Si -7.009 -3.871 39.759", "Si -3.693 -2.014 38.167", "Si -6.543 -3.791 37.417", "Si -2.289 -5.562 38.971", "Ti -4.210 -11.388 41.398", "Ti -6.291 -2.499 41.796", "Ti -1.504 -4.326 41.096", "Ti -3.262 -1.630 40.714", "Si -5.495 -0.265 40.839", "Si -0.728 -1.953 40.084", "Si -4.051 -3.861 41.656", "Si -5.915 -10.646 35.998", "Si -6.934 -7.986 42.416", "Ti -7.990 -3.944 44.084", "Ti -6.217 -6.624 44.469", "Ti -9.125 -8.444 43.762", "Ti -3.197 -5.751 43.413", "Si -8.756 -6.306 45.093", "Si -5.442 -4.395 43.542", "Si -8.361 -6.090 42.743", "Si -3.976 -7.982 44.310", "Ti -2.130 -2.269 46.766", "Ti -8.050 -4.960 47.147", "Ti -3.253 -6.776 46.453", "Ti -5.031 -4.096 46.064", "Si -2.897 -4.638 47.771", "Si -7.275 -2.730 46.223", "Si -2.483 -4.408 45.441", "Si -5.806 -6.317 47.006", "Ti -3.970 -0.605 49.420", "Ti -2.194 -3.305 49.805", "Ti -5.087 -5.105 49.155", "Ti -6.855 -2.435 48.759", "Si -4.711 -2.962 50.495", "Si -1.408 -1.072 48.909", "Si -4.329 -2.751 48.124", "Si -7.645 -4.659 49.682", "Ti -9.635 -10.484 52.133", "Ti -4.007 -1.614 52.528", "Ti -6.910 -3.435 51.829", "Ti -0.989 -0.756 51.433", "Si -6.541 -1.296 53.156", "Si -7.087 -10.945 51.591", "Si -6.140 -1.068 50.812", "Si -1.759 -2.974 52.371", "Si -4.125 -10.956 53.485", "Si -1.136 -2.194 42.428", "Ti -6.070 -9.714 44.085", "Ti -0.434 -0.841 44.474", "Ti -3.330 -2.662 43.777", "Ti -8.967 -11.528 43.372", "Si -2.980 -0.524 45.096", "Si -3.507 -10.167 43.523", "Si -2.565 -0.297 42.756", "Si -5.893 -2.202 44.322", "Ti -7.908 -8.047 46.760", "Ti -6.125 -10.733 47.144", "Ti -5.172 -1.002 46.455", "Ti -10.806 -9.869 46.054", "Si -8.674 -10.411 47.766", "Si -5.349 -8.506 46.223", "Si -8.267 -10.186 45.427", "Si -7.728 -0.540 47.007", "Ti -9.743 -6.381 49.420", "Ti -7.969 -9.081 49.803", "Ti -10.861 -10.879 49.156", "Ti -4.930 -8.208 48.761", "Si -10.485 -8.736 50.494", "Si -7.183 -6.850 48.908", "Si -10.107 -8.526 48.121", "Si -5.720 -10.431 49.683", "Ti -3.860 -4.710 52.133", "Ti -9.781 -7.388 52.528", "Ti -4.986 -9.209 51.829", "Ti -6.764 -6.531 51.433", "Si -4.616 -7.071 53.156", "Si -9.012 -5.170 51.591", "Si -4.215 -6.842 50.812", "Si -7.533 -8.748 52.371", "Si -6.050 -5.181 53.485"]}, "notes_on_the_results": {"warnings": ["At the interface, the lowest site is a distorted one only at the higher density, and the lower density's values take an undistorted one.", "On one or more of the main sites, an atom beside Bi bonds to one beside its copy in the next cell. A lone dopant may not be able to take that form, so any values at the lower density are the better guide.", "In r²SCAN a site about halfway to the interior of Si differs from the like site there by −0.14 eV, so that reference depends on its depth or its neighbours.", "In r²SCAN the segregation energy from TiSi changes by +0.27 eV at the lower density, so the main value isn't a lone dopant's."]}, "run_times": ["r²SCAN relaxation in our DFT code, 35 runs (243 to 244 atoms): 310 to 915 s each on 16 vCPUs (AMD EPYC).", "search of the dopant's sites with the learned potential PET-MAD (243 atoms): 1,457 s on 16 vCPUs (AMD EPYC).", "r²SCAN single point in our DFT code, 15 runs (2 to 243 atoms): 3 to 570 s each on 16 vCPUs (AMD EPYC, Intel Xeon).", "r²SCAN single point in our DFT code, 15 runs (243 to 486 atoms): 267 to 850 s each on 32 vCPUs (AMD EPYC).", "HSE06 single point in our DFT code, 5 runs (243 atoms): 233 to 511 s each on 60 vCPUs (AMD EPYC, Intel Xeon).", "HSE06 single point in our DFT code, 5 runs (243 atoms): 135 to 195 s each on 32 vCPUs (AMD EPYC).", "r²SCAN relaxation in our DFT code, 5 runs (486 atoms): 587 to 961 s each on 32 vCPUs (AMD EPYC).", "r²SCAN band edges of a bulk crystal in our DFT code, 2 runs (2 atoms): 5 s each on 16 vCPUs (AMD EPYC).", "HSE06 band edges of a bulk crystal in our DFT code (2 atoms): 7 s on 16 vCPUs (AMD EPYC)."]}